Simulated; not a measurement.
{"formula": "SbSeBr", "space_group": "Pnma", "property": "band gap under pressure", "method": {"name": "r²SCAN+rVV10, from cells of slightly less and more volume with the shape and atoms relaxed, at 0 K", "program": "dft", "known_error": "In our tests of r²SCAN on nine mostly stiff crystals without moments, the gap's dE/d ln V was on average 1.0 eV from the measured one and its dE/dP 7 meV per GPa, though a soft crystal's error per GPa can be many times that."}, "notes": ["Its molecules, chains or layers are only weakly bound to one another, so the modulus, and any slope per GPa, is rough.", "The slopes leave out spin–orbit coupling, which can change them.", "The remaining notes are on the crystal's structure and ground state.", "The gap in r²SCAN+rVV10 is typically 20 to 30% too narrow, by our tests."], "caution": "Some of these results are doubtful; see the notes after them.", "structure": {"cell": {"a": 8.437, "b": 4.013, "c": 10.245}, "sites": [["Sb", "4c", 0.1168, 0.25, 0.1359], ["Se", "4c", 0.3254, 0.25, 0.4544], ["Br", "4c", 0.0207, 0.25, 0.6836]], "relaxed_in": "r²SCAN+rVV10", "starting_structure": "a calculated one from the Materials Project"}, "values": {"gap_slope_with_pressure_meV_per_GPa": -65.4, "gap_slope_with_log_volume_eV": 1.39, "least_direct_gap_slope_with_log_volume_eV": 0.06, "hydrostatic_bulk_modulus_GPa": 21.2}, "ground_state": {"method": "r²SCAN+rVV10", "program": "dft", "energy_above_hull_meV_per_atom": 0, "band_gap_eV": 1.53, "band_gap_with_spin_orbit_eV": 1.44, "magnetic_order": "none"}, "notes_on_the_results": {"notes": ["With 2% less and more volume (steps of 0.02 in ln V), and the shape and atoms relaxed, the pressure changes by +0.47 and −0.38 GPa, which is a bulk modulus of 21.2 GPa. Each 1% of volume changes a by 0.31%, b by 0.17% and c by 0.52%.", "The r²SCAN+rVV10 gap changes by −29 meV when squeezed and by +26 meV when stretched, so dE/d ln V is 1.39 eV and dE/dP is −65.4 meV per GPa.", "The least direct gap changes by −2 meV when squeezed and by 0 meV when stretched, so its dE/d ln V is 0.06 eV and its dE/dP is −3.0 meV per GPa. The two sides differ, so that slope is rough.", "A slope of under 1 eV in the volume is within the method's error, so even its sign is unsure."]}, "run_times": {"this_property": ["r²SCAN+rVV10 relaxation in a fixed cell, 8 runs (12 atoms, 120 k-points): from 11 s (3 steps) to 34 s (6 steps) on 16 vCPUs (Intel Xeon), summing to 2.5 min.", "r²SCAN+rVV10 single point with band energies, 3 runs (12 atoms, 36 k-points, bands at 43 k-points): 11 to 12 s each on 16 vCPUs (Intel Xeon), summing to 34 s.", "Together these used 50 vCPU-minutes."]}}